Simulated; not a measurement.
{"formula": "Y2Sc3", "space_group": "I4/mmm", "property": "electric field gradients and quadrupole couplings", "method": {"name": "r²SCAN", "program": "dft", "known_error": "In our tests on 74 crystals, none a known magnet or with a U, 83 quadrupole couplings lay typically 10% from the measured ones, but small ones can be far off, and in four salts with nearly degenerate d orbitals Fe's Mössbauer splittings were mostly 1.6 to 3 times too large."}, "notes": ["The gradients are for atoms at rest. Vzz is the tensor's principal value of largest size. A coupling is the size of eQVzz/h, for the isotope's tabulated quadrupole moment Q (Stone, IAEA, INDC(NDS)-0833, 2021). A site's number counts its element's sites in the structure's order.", "The gradients are those of the magnetic state, whose order, uneven filling of the orbitals or slight distortion can give a site a gradient or an asymmetry that the structure's symmetry forbids. Where it makes a site's atoms differ, the largest is given. An NQR line leaves out the hyperfine field of that order, which would split it.", "The remaining notes are on the crystal's structure and ground state.", "r²SCAN can give a metal moments that are too large, or that the real one lacks, and can choose the wrong order."], "caution": "Some of these results are doubtful; see the notes after them.", "structure": {"cell": {"a": 3.519, "c": 23.17}, "sites": [["Y", "4e", 0, 0, 0.1901], ["Sc", "2a", 0, 0, 0], ["Sc", "4e", 0, 0, 0.4123]], "relaxed_in": "r²SCAN", "starting_structure": "a calculated one from the Alexandria database"}, "values": {"sites": {"Y": {"Vzz_1e21_V_per_m2": -2.08, "asymmetry": 0.0}, "Sc1": {"Vzz_1e21_V_per_m2": 2.27, "asymmetry": 0.0, "Vzz_axis": "along c", "isotope": "45Sc", "quadrupole_coupling_size_MHz": 12.1, "highest_NQR_line_MHz": 2.59}, "Sc2": {"Vzz_1e21_V_per_m2": 0.05, "asymmetry": 0.0, "Vzz_axis": "along c", "isotope": "45Sc", "quadrupole_coupling_size_MHz": 0.262, "highest_NQR_line_MHz": 0.056}}}, "ground_state": {"method": "r²SCAN", "program": "dft", "energy_above_hull_meV_per_atom": 79, "magnetic_order": "antiferromagnetic"}, "notes_on_the_results": {"notes": ["At Y, a coarser mesh of k-points may change the gradient by up to a quarter, or by 0.04 × 10²¹ V/m² where it is small.", "The remaining notes are on the crystal's structure and ground state.", "Against the structure on which the magnetic orders were first compared, the lowest one's relaxation strains the crystal by up to 1.8% and shifts atoms by up to 0.14 Å."]}, "run_times": {"this_property": ["r²SCAN single point with electric field gradients (5 atoms, 3,125 k-points, spin-polarised): 76 s on 16 vCPUs (AMD EPYC).", "r²SCAN single point with electric field gradients (5 atoms, 1,323 k-points, spin-polarised): 2.1 min on 4 vCPUs (AMD EPYC).", "Together these used 29 vCPU-minutes."]}}